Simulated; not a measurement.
{"series": "Wet etching by HF, with 1 further water molecule: Si–CH₃, with OH or F on the centre", "what_changes": "the number of F groups on the centre", "about": "These values are gathered from the members' own records, and the series may have further members that aren't given here. A pair of members is compared in the methods that have both. The methods disagree on it if two put it in opposite orders, each by more than any stated margin, and it's otherwise too close to tell if one is within that margin. Signs are counted likewise. A percentage is null where the mean size is within the margin. Agreement between methods doesn't show that they're right.", "quantities": [{"quantity": "the free-energy barrier at 25 °C, in kJ/mol, as the largest rise from the separate reactants, their complex or an intermediate", "methods_and_checks": ["Each cluster is a free molecule, whose name gives the bond that breaks after a dash, or as atoms 1 and 2 of its SMILES, and one step's rate isn't a film's etch rate. The functionals' values are def2-TZVPD single points by PySCF 2.15.1, in SMD water unless another continuum is named, on B3LYP-D4's structures, which a learned potential proposed, and with B3LYP-D4's vibrations. Any CCSD(T) is Psi4 1.11's DLPNO, with MP2's correction to the basis limit and ωB97M-V's solvation. The separate reactants are the cluster alone, and the etchant with its waters, each at 1 mol/L but for water, which is pure. Every method's barrier is along the path whose top is the lowest found by ωB97M-V, though it may start from a minimum beside that path, and every method's highest free energy is on that same path, which needn't be the lowest by the other methods. These calculations missed their check against measurements. ωB97M-V's barriers are 13 kJ/mol (17%) off on average for molecules in water, and order 49 of 53 clearly different pairs rightly, but its differences are about as far off as the measured ones are large. Against films' etch rates it's 27 kJ/mol (30%) off for Si, Ge and their compounds, and 44 (54%) too low for metals' oxides. It orders only 24 of 35 clear pairs of films rightly, and wrongly makes nitride faster than silica in dilute HF, and Ge slower than Si in H₂O₂."], "members": [{"member": "Si(OH)₃–CH₃", "note": "Associative.", "ωB97M-V": 163.1, "PBE0-D3(BJ)": 170.8, "r²SCAN-D4": 163.0, "LC-ωPBE-D3(BJ)": 168.7, "CCSD(T)": 175.4, "ωB97M-V in C-PCM": 198.8}, {"member": "SiF₃–CH₃", "note": "Associative.", "ωB97M-V": 145.9, "PBE0-D3(BJ)": 143.1, "r²SCAN-D4": 127.0, "LC-ωPBE-D3(BJ)": 145.8, "CCSD(T)": 157.6, "ωB97M-V in C-PCM": 158.3}], "agreement": {"margin": 4.0, "all methods": {"on_each_member's_sign": {"agree": 2, "disagree": 0}, "on_each_pair's_order": {"agree": 1, "disagree": 0}}, "PBE0-D3(BJ) against ωB97M-V": {"on_each_member's_sign": {"agree": 2, "disagree": 0}, "on_each_pair's_order": {"agree": 1, "disagree": 0}, "mean_difference": 2.45, "mean_absolute_difference_as_percent_of_the_mean_size": 3.4, "mean_absolute_difference_in_changes_between_members_as_percent_of_their_mean_size": 61.0}, "r²SCAN-D4 against ωB97M-V": {"on_each_member's_sign": {"agree": 2, "disagree": 0}, "on_each_pair's_order": {"agree": 1, "disagree": 0}, "mean_difference": -9.5, "mean_absolute_difference_as_percent_of_the_mean_size": 6.1, "mean_absolute_difference_in_changes_between_members_as_percent_of_their_mean_size": 109.3}, "LC-ωPBE-D3(BJ) against ωB97M-V": {"on_each_member's_sign": {"agree": 2, "disagree": 0}, "on_each_pair's_order": {"agree": 1, "disagree": 0}, "mean_difference": 2.75, "mean_absolute_difference_as_percent_of_the_mean_size": 1.8, "mean_absolute_difference_in_changes_between_members_as_percent_of_their_mean_size": 33.1}, "CCSD(T) against ωB97M-V": {"on_each_member's_sign": {"agree": 2, "disagree": 0}, "on_each_pair's_order": {"agree": 1, "disagree": 0}, "mean_difference": 12.0, "mean_absolute_difference_as_percent_of_the_mean_size": 7.8, "mean_absolute_difference_in_changes_between_members_as_percent_of_their_mean_size": 3.5}, "ωB97M-V in C-PCM against ωB97M-V": {"on_each_member's_sign": {"agree": 2, "disagree": 0}, "on_each_pair's_order": {"agree": 1, "disagree": 0}, "mean_difference": 24.1, "mean_absolute_difference_as_percent_of_the_mean_size": 15.6, "mean_absolute_difference_in_changes_between_members_as_percent_of_their_mean_size": 135.5}}}, {"quantity": "the path's highest free energy above the separate reactants at 25 °C, in kJ/mol", "methods_and_checks": ["Each cluster is a free molecule, whose name gives the bond that breaks after a dash, or as atoms 1 and 2 of its SMILES, and one step's rate isn't a film's etch rate. The functionals' values are def2-TZVPD single points by PySCF 2.15.1, in SMD water unless another continuum is named, on B3LYP-D4's structures, which a learned potential proposed, and with B3LYP-D4's vibrations. Any CCSD(T) is Psi4 1.11's DLPNO, with MP2's correction to the basis limit and ωB97M-V's solvation. The separate reactants are the cluster alone, and the etchant with its waters, each at 1 mol/L but for water, which is pure. Every method's barrier is along the path whose top is the lowest found by ωB97M-V, though it may start from a minimum beside that path, and every method's highest free energy is on that same path, which needn't be the lowest by the other methods. These calculations missed their check against measurements. ωB97M-V's barriers are 13 kJ/mol (17%) off on average for molecules in water, and order 49 of 53 clearly different pairs rightly, but its differences are about as far off as the measured ones are large. Against films' etch rates it's 27 kJ/mol (30%) off for Si, Ge and their compounds, and 44 (54%) too low for metals' oxides. It orders only 24 of 35 clear pairs of films rightly, and wrongly makes nitride faster than silica in dilute HF, and Ge slower than Si in H₂O₂."], "members": [{"member": "Si(OH)₃–CH₃", "ωB97M-V": 163.1, "PBE0-D3(BJ)": 170.8, "r²SCAN-D4": 163.0, "LC-ωPBE-D3(BJ)": 168.7, "CCSD(T)": 175.4, "ωB97M-V in C-PCM": 198.8}, {"member": "SiF₃–CH₃", "ωB97M-V": 145.9, "PBE0-D3(BJ)": 143.1, "r²SCAN-D4": 127.0, "LC-ωPBE-D3(BJ)": 145.8, "CCSD(T)": 157.6, "ωB97M-V in C-PCM": 158.3}], "agreement": {"margin": 4.0, "all methods": {"on_each_member's_sign": {"agree": 2, "disagree": 0}, "on_each_pair's_order": {"agree": 1, "disagree": 0}}, "PBE0-D3(BJ) against ωB97M-V": {"on_each_member's_sign": {"agree": 2, "disagree": 0}, "on_each_pair's_order": {"agree": 1, "disagree": 0}, "mean_difference": 2.45, "mean_absolute_difference_as_percent_of_the_mean_size": 3.4, "mean_absolute_difference_in_changes_between_members_as_percent_of_their_mean_size": 61.0}, "r²SCAN-D4 against ωB97M-V": {"on_each_member's_sign": {"agree": 2, "disagree": 0}, "on_each_pair's_order": {"agree": 1, "disagree": 0}, "mean_difference": -9.5, "mean_absolute_difference_as_percent_of_the_mean_size": 6.1, "mean_absolute_difference_in_changes_between_members_as_percent_of_their_mean_size": 109.3}, "LC-ωPBE-D3(BJ) against ωB97M-V": {"on_each_member's_sign": {"agree": 2, "disagree": 0}, "on_each_pair's_order": {"agree": 1, "disagree": 0}, "mean_difference": 2.75, "mean_absolute_difference_as_percent_of_the_mean_size": 1.8, "mean_absolute_difference_in_changes_between_members_as_percent_of_their_mean_size": 33.1}, "CCSD(T) against ωB97M-V": {"on_each_member's_sign": {"agree": 2, "disagree": 0}, "on_each_pair's_order": {"agree": 1, "disagree": 0}, "mean_difference": 12.0, "mean_absolute_difference_as_percent_of_the_mean_size": 7.8, "mean_absolute_difference_in_changes_between_members_as_percent_of_their_mean_size": 3.5}, "ωB97M-V in C-PCM against ωB97M-V": {"on_each_member's_sign": {"agree": 2, "disagree": 0}, "on_each_pair's_order": {"agree": 1, "disagree": 0}, "mean_difference": 24.1, "mean_absolute_difference_as_percent_of_the_mean_size": 15.6, "mean_absolute_difference_in_changes_between_members_as_percent_of_their_mean_size": 135.5}}}, {"quantity": "the free energy of the whole reaction with the neutral reagent, between separate molecules with no explicit water at 25 °C, in kJ/mol", "methods_and_checks": ["Each cluster is a free molecule, whose name gives the bond that breaks after a dash, or as atoms 1 and 2 of its SMILES, and one step's rate isn't a film's etch rate. The functionals' values are def2-TZVPD single points by PySCF 2.15.1, in SMD water unless another continuum is named, on B3LYP-D4's structures, which a learned potential proposed, and with B3LYP-D4's vibrations. Any CCSD(T) is Psi4 1.11's DLPNO, with MP2's correction to the basis limit and ωB97M-V's solvation. The separate reactants are the cluster alone, and the etchant with its waters, each at 1 mol/L but for water, which is pure.", "Against eight measured equilibria, ωB97M-V's net reactions are 28 kJ/mol (109%) too favourable for the four in which HF replaces a borate's OH, and 6 (47%) off on average for the rest.", "Against the NBS tables (Wagman et al., J. Phys. Chem. Ref. Data 11, Suppl. 2, 1982), ωB97M-V in SMD hydrates a lone HF 14 kJ/mol (43%) too weakly, and a water 4 kJ/mol (16%) too strongly, which by itself makes the side with HF too high."], "members": [{"member": "Si(OH)₃–CH₃", "ωB97M-V": -133.4, "PBE0-D3(BJ)": -126.5, "r²SCAN-D4": -139.9, "LC-ωPBE-D3(BJ)": -127.5, "CCSD(T)": -135.2, "ωB97M-V in C-PCM": -139.3}, {"member": "SiF₃–CH₃", "ωB97M-V": -93.1, "PBE0-D3(BJ)": -87.0, "r²SCAN-D4": -101.4, "LC-ωPBE-D3(BJ)": -85.7, "CCSD(T)": -99.3, "ωB97M-V in C-PCM": -100.1}], "agreement": {"margin": 4.0, "all methods": {"on_each_member's_sign": {"agree": 2, "disagree": 0}, "on_each_pair's_order": {"agree": 1, "disagree": 0}}, "PBE0-D3(BJ) against ωB97M-V": {"on_each_member's_sign": {"agree": 2, "disagree": 0}, "on_each_pair's_order": {"agree": 1, "disagree": 0}, "mean_difference": 6.5, "mean_absolute_difference_as_percent_of_the_mean_size": 5.7, "mean_absolute_difference_in_changes_between_members_as_percent_of_their_mean_size": 2.0}, "r²SCAN-D4 against ωB97M-V": {"on_each_member's_sign": {"agree": 2, "disagree": 0}, "on_each_pair's_order": {"agree": 1, "disagree": 0}, "mean_difference": -7.4, "mean_absolute_difference_as_percent_of_the_mean_size": 6.5, "mean_absolute_difference_in_changes_between_members_as_percent_of_their_mean_size": 4.5}, "LC-ωPBE-D3(BJ) against ωB97M-V": {"on_each_member's_sign": {"agree": 2, "disagree": 0}, "on_each_pair's_order": {"agree": 1, "disagree": 0}, "mean_difference": 6.65, "mean_absolute_difference_as_percent_of_the_mean_size": 5.9, "mean_absolute_difference_in_changes_between_members_as_percent_of_their_mean_size": 3.7}, "CCSD(T) against ωB97M-V": {"on_each_member's_sign": {"agree": 2, "disagree": 0}, "on_each_pair's_order": {"agree": 1, "disagree": 0}, "mean_difference": -4.0, "mean_absolute_difference_as_percent_of_the_mean_size": 3.5, "mean_absolute_difference_in_changes_between_members_as_percent_of_their_mean_size": 10.9}, "ωB97M-V in C-PCM against ωB97M-V": {"on_each_member's_sign": {"agree": 2, "disagree": 0}, "on_each_pair's_order": {"agree": 1, "disagree": 0}, "mean_difference": -6.45, "mean_absolute_difference_as_percent_of_the_mean_size": 5.7, "mean_absolute_difference_in_changes_between_members_as_percent_of_their_mean_size": 2.7}}}]}